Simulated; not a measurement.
{"material": "A free film of hexagonal (P-3m1) La2O3 with (0001) faces, 6 layers of cations thick, in a 2×2 cell, at its crystal's own lattice, bare, doped with 1 × (1 Al for La) in the cell", "series": ["A free film of hexagonal (P-3m1) La2O3 with (0001) faces, 6 layers of cations thick, in a 2×2 cell, at its crystal's own lattice, bare, doped with 1 × (a dopant's neutral group) in the cell. What changes is the dopant."], "method": "Plane-wave PAW DFT in VASP 6.6.1, with static nuclei and a 600 eV cutoff, on a neutral periodic film of La23AlO36 with 14 Å of vacuum and a dipole correction. It was cut from the crystal's r²SCAN+rVV10 structure (indexed on a cell of 3.927, 3.927 and 6.079 Å at 90.0°, 90.0° and 120.0°), with a face of 7.855 × 7.855 Å at 60.0°. Energies are on a 1×2 k-mesh that is shifted off Γ. Levels are on a 2×2 one with Γ, which can miss a band's edge, and so are HSE06's energies, as differences from r²SCAN+rVV10's. One-shot HSE06 is HSE06's energy and levels on r²SCAN+rVV10's orbitals, without self-consistency. There is no vibrational energy, substrate or electrode. The cell has 24 cation sites, 4 in each layer, so the dopants aren't dilute. At each depth the learned potential PET-MAD, with an electrostatic term of ours, searched their sites and surroundings, from the undoped film's r²SCAN+rVV10 structure. The dopants stay in the named layers of cations, or for an anion beside them, and anything that only balances their charge may lie about a layer further. The middle is only 2 layers under a face's, so it isn't the bulk. It is both central layers, which dopants may share, so the sign of the vacuum's step there can depend on which the search took. r²SCAN+rVV10 relaxed the lowest few, with every atom free and steps from PET-MAD, and the other functionals' values are single points on the lowest that keeps the phase, or failing that the lowest. For the solution energy the undoped film takes up 1 cation of corundum and gives off 1 cation of hexagonal La2O3. By our own mark, a doped film keeps its phase if the bonds of the half of its cations that lie furthest from the dopants are, as vectors, within 0.16 Å of the undoped film's on average.", "known_errors": ["r²SCAN+rVV10's segregation energies, against 4 estimated from annealed surfaces (Y in ZrO2 and Al2O3, Ca in MgO and Mg in Al2O3): 143% off on average (our mark is 50%), and 3 are too large in size; 4 of 4 have the right sign. This missed our marks. Their trends across dopants, and the solution energies, are unchecked.", "The crystals' ionisation energies in HSE06, one-shot or self-consistent, against 9 from photoemission on oxides and GaN: 7% off on average (our mark is 10%), and 3 are too large in size; the changes between them are 71% off (mark 50%), and 24 of 27 go the right way. This missed our marks.", "A search with twice the effort, from another seed, found a lower form, by over 0.05 eV a cell, in 3 of 35 of the dopants' depths that keep their phase. The largest gain was 1.05 eV a cell, or 70% of their mean solution energy.", "In PBEsol, Quantum ESPRESSO's energies for each area differ from VASP's by 1.1% on average, in 82 of our bare films.", "On average over the 28 of our bare La2O3 films that had both, one-shot HSE06 differs from self-consistent HSE06 by 0.1% in the energy for each area, +0.13 eV (+2.4%) in the ionisation energy and +0.15 eV (+3.5%) in the gap.", "A dopant's own empty level may be further off. One-shot gaps are wider than self-consistent ones by 10% in TiO2, 32% in CeO2, and within 5% of them in our other compounds that had both.", "A doped film often has several nearly tied forms, and which is lowest can change the vacuum's step by 1 eV, or as much as its whole size."], "doubts": ["Some of these results are doubtful; see the notes after them."], "thickness_at_the_crystal's_density_nm": 1.82, "segregation_energy_eV_per_Al": {"about": "The film's energy with the dopants there, over that with them in its middle.", "in the top layer": {"r²SCAN+rVV10": -0.229, "r²SCAN": -0.341, "PBEsol": -0.53, "LDA": -0.567, "one-shot HSE06": -0.618, "methods_agree_on_the_sign": "yes"}, "in the second layer": {"r²SCAN+rVV10": -0.226, "r²SCAN": -0.191, "PBEsol": -0.187, "LDA": -0.232, "one-shot HSE06": -0.153, "methods_agree_on_the_sign": "yes"}}, "about_the_edges": "Against the vacuum beside each face. The film's own edges are its last filled and first empty levels, wherever in the film they lie.", "the_undoped_film's_own_edges_eV": {"r²SCAN+rVV10": {"top": {"ionisation_energy": 5.73, "electron_affinity": 1.34}, "bottom": {"ionisation_energy": 5.73, "electron_affinity": 1.34}, "gap": 4.39}, "one-shot HSE06": {"top": {"ionisation_energy": 6.44, "electron_affinity": 0.96}, "bottom": {"ionisation_energy": 6.44, "electron_affinity": 0.96}, "gap": 5.48}}, "about_the_sites": "Coordinations are Hoppe's effective ones, with their weighted bond lengths, and charges are Bader's.", "with_the_dopants": {"in the top layer": {"search": "PET-MAD relaxed 210 starts, of which 0 left the phase, and r²SCAN+rVV10 relaxed 1. Of PET-MAD's starts, 3 came from the forms that like dopants or hosts take.", "r²SCAN+rVV10_change_in_the_bonds_far_from_them_A": 0.03, "that_change_in_each_layer_from_the_top_A": [1.63, 0.51, 0.09, 0.05, 0.03, 0.03], "solution_energy_eV_per_Al": {"r²SCAN+rVV10": 1.219, "r²SCAN": 0.967, "PBEsol": 0.87, "LDA": 1.064, "one-shot HSE06": 0.618, "methods_agree_on_the_sign": "yes"}, "change_from_the_undoped_film_in_the_top's_vacuum_over_the_bottom's_eV": {"r²SCAN+rVV10": -1.37, "r²SCAN": -1.37, "PBEsol": -1.29, "LDA": -1.3}, "the_film's_own_edges_eV": {"r²SCAN+rVV10": {"top": {"ionisation_energy": 4.36, "electron_affinity": 2.02}, "bottom": {"ionisation_energy": 5.73, "electron_affinity": 3.39}, "gap": 2.34}, "one-shot HSE06": {"top": {"ionisation_energy": 5.07, "electron_affinity": 1.67}, "bottom": {"ionisation_energy": 6.44, "electron_affinity": 3.04}, "gap": 3.4}}, "r²SCAN+rVV10_sites": [{"what": "Al", "depth_under_the_top_layer_A": 0.56, "coordination": 4.0, "bond_A": 1.806, "bader_charge_e": 2.46}]}, "in the second layer": {"search": "PET-MAD relaxed 177 starts, of which 0 left the phase, and r²SCAN+rVV10 relaxed 2. Of PET-MAD's starts, 3 came from the forms that like dopants or hosts take. The others ended +0.46 eV from this one.", "r²SCAN+rVV10_change_in_the_bonds_far_from_them_A": 0.03, "that_change_in_each_layer_from_the_top_A": [0.27, 0.49, 0.13, 0.03, 0.02, 0.03], "solution_energy_eV_per_Al": {"r²SCAN+rVV10": 1.223, "r²SCAN": 1.118, "PBEsol": 1.212, "LDA": 1.399, "one-shot HSE06": 1.082, "methods_agree_on_the_sign": "yes"}, "change_from_the_undoped_film_in_the_top's_vacuum_over_the_bottom's_eV": {"r²SCAN+rVV10": 0.61, "r²SCAN": 0.61, "PBEsol": 0.55, "LDA": 0.56}, "the_film's_own_edges_eV": {"r²SCAN+rVV10": {"top": {"ionisation_energy": 5.71, "electron_affinity": 1.91}, "bottom": {"ionisation_energy": 5.1, "electron_affinity": 1.29}, "gap": 3.8}, "one-shot HSE06": {"top": {"ionisation_energy": 6.43, "electron_affinity": 1.55}, "bottom": {"ionisation_energy": 5.82, "electron_affinity": 0.93}, "gap": 4.89}}, "r²SCAN+rVV10_sites": [{"what": "Al", "depth_under_the_top_layer_A": 3.63, "coordination": 4.0, "bond_A": 1.808, "bader_charge_e": 2.46}]}, "in the middle": {"search": "PET-MAD relaxed 176 starts, of which 11 left the phase, and r²SCAN+rVV10 relaxed 1. Of PET-MAD's starts, 2 came from the forms that like dopants or hosts take.", "r²SCAN+rVV10_change_in_the_bonds_far_from_them_A": 0.12, "that_change_in_each_layer_from_the_top_A": [0.13, 0.19, 0.47, 0.19, 0.1, 0.12], "solution_energy_eV_per_Al": {"r²SCAN+rVV10": 1.449, "r²SCAN": 1.309, "PBEsol": 1.4, "LDA": 1.631, "one-shot HSE06": 1.236, "methods_agree_on_the_sign": "yes"}, "change_from_the_undoped_film_in_the_top's_vacuum_over_the_bottom's_eV": {"r²SCAN+rVV10": -0.56, "r²SCAN": -0.55, "PBEsol": -0.49, "LDA": -0.5}, "the_film's_own_edges_eV": {"r²SCAN+rVV10": {"top": {"ionisation_energy": 5.09, "electron_affinity": 1.17}, "bottom": {"ionisation_energy": 5.64, "electron_affinity": 1.72}, "gap": 3.92}, "one-shot HSE06": {"top": {"ionisation_energy": 5.81, "electron_affinity": 0.91}, "bottom": {"ionisation_energy": 6.37, "electron_affinity": 1.47}, "gap": 4.9}}, "r²SCAN+rVV10_sites": [{"what": "Al", "depth_under_the_top_layer_A": 5.23, "coordination": 4.0, "bond_A": 1.812, "bader_charge_e": 2.46}]}}, "r²SCAN+rVV10_structure_with_the_dopants_in_the_top_layer": {"cell_A": [[7.855, 0.0, 0.0], [3.927, 6.803, 0.0], [0.0, 0.0, 31.1]], "fractional_positions": {"O": "0.6928 0.6966 0.7754; 0.3672 0.3709 0.7610; 0.2852 0.8803 0.7390; 0.8762 0.2892 0.7390; 0.8924 0.8963 0.7379; 0.0298 0.5216 0.6770; 0.5179 0.0334 0.6770; 0.0274 0.0311 0.6694; 0.6839 0.6874 0.6178; 0.2085 0.6845 0.6164; 0.6809 0.2121 0.6164; 0.1924 0.1960 0.6100; 0.8583 0.8618 0.5622; 0.8617 0.3600 0.5568; 0.3565 0.8651 0.5568; 0.3563 0.3598 0.5560; 0.0202 0.0238 0.4895; 0.0188 0.5382 0.4891; 0.5347 0.0222 0.4891; 0.5256 0.5290 0.4879; 0.1915 0.1950 0.4221; 0.1923 0.6947 0.4193; 0.6912 0.1956 0.4193; 0.6914 0.6947 0.4189; 0.3581 0.3614 0.3631; 0.3582 0.8620 0.3629; 0.8586 0.3614 0.3628; 0.8584 0.8616 0.3613; 0.5243 0.5280 0.2945; 0.5193 0.0319 0.2937; 0.0285 0.5226 0.2936; 0.0277 0.0307 0.2935; 0.6921 0.6955 0.2267; 0.6923 0.1940 0.2264; 0.1906 0.6956 0.2263; 0.1916 0.1949 0.2246", "La": "0.5378 0.5417 0.7555; 0.0155 0.5396 0.7467; 0.5359 0.0192 0.7467; 0.8592 0.8628 0.6406; 0.8748 0.3524 0.6356; 0.3488 0.8784 0.6356; 0.3503 0.3538 0.6341; 0.6924 0.6960 0.5386; 0.1894 0.6967 0.5379; 0.6931 0.1930 0.5379; 0.1909 0.1945 0.5328; 0.3601 0.3634 0.4412; 0.3609 0.8577 0.4410; 0.8543 0.3641 0.4410; 0.8581 0.8613 0.4408; 0.1917 0.1951 0.3421; 0.1929 0.6942 0.3412; 0.6907 0.1962 0.3412; 0.6911 0.6944 0.3410; 0.8586 0.8618 0.2458; 0.3570 0.8637 0.2453; 0.8606 0.3603 0.2453; 0.3574 0.3607 0.2453", "Al": "0.0223 0.0262 0.7258"}}, "notes_on_the_results": {"doubts": ["With the host's own atoms put back, the film with the dopants in the top layer relaxes in PET-MAD to 1.48 eV over the undoped film, so its values probably include a lasting rearrangement of the host."]}, "run_times": ["a crystal's r²SCAN+rVV10 relaxation in VASP, with steps from PET-MAD, 2 runs (5 to 10 atoms): 385 to 461 s each on 8 vCPUs (AMD EPYC).", "a search of the faces with the learned potential PET-MAD, 4 runs (15 to 60 atoms): 76 to 235 s each on 16 vCPUs (AMD EPYC, Intel Xeon).", "a film's r²SCAN+rVV10 relaxation in VASP, with steps from PET-MAD (15 atoms): 491 s on 8 vCPUs (Intel Xeon).", "a film's r²SCAN+rVV10 relaxation in VASP, with steps from PET-MAD, 5 runs (60 atoms): 1,809 to 3,478 s each on 16 vCPUs (AMD EPYC, Intel Xeon).", "a search of the dopants' sites with the learned potential PET-MAD, 6 runs (60 atoms): 150 to 657 s each on 32 vCPUs (AMD EPYC, Intel Xeon).", "a search of the dopants' sites with the learned potential PET-MAD, 3 runs (60 atoms): 87 to 178 s each on 8 vCPUs (AMD EPYC).", "a film's single points in VASP, in r²SCAN+rVV10, r²SCAN, PBEsol and the LDA, with Bader's charges by critic2, 4 runs (60 atoms): 2,208 to 2,846 s each on 16 vCPUs (AMD EPYC, Intel Xeon).", "a film's one-shot HSE06 single point in VASP, after one in r²SCAN+rVV10, 4 runs (60 atoms): 1,295 to 1,719 s each on 32 vCPUs (AMD EPYC, Intel Xeon).", "a crystal's single points in VASP, in r²SCAN+rVV10, r²SCAN, PBEsol and the LDA, with Bader's charges by critic2, 3 runs (5 to 20 atoms): 186 to 705 s each on 8 vCPUs (AMD EPYC).", "a crystal's one-shot HSE06 single point in VASP, after one in r²SCAN+rVV10 (20 atoms): 252 s on 16 vCPUs (AMD EPYC).", "a crystal's one-shot HSE06 single point in VASP, after one in r²SCAN+rVV10, 2 runs (5 to 10 atoms): 153 to 155 s each on 8 vCPUs (AMD EPYC)."]}